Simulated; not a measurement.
{"formula": "ScMn2", "space_group": "Cmcm", "property": "surface energy and work function", "of": {"face": "(0 1 0)", "termination": "Mn, with 2 Sc at 0.16 Å beneath it as cut"}, "method": {"name": "r²SCAN on a slab", "program": "dft", "known_error": "In our r²SCAN tests on four faces of Fe and Ni, work functions were 0.25 to 1.0 eV too low, and Fe's mean surface energy matched measurement; other magnets' are untested."}, "notes": ["The slab was started in the crystal's magnetic order, and no other was tried at the face.", "The surface stress is rough: in our test on one face of a metal, it went from 0.8 to 1.9 N/m with the mesh and the thickness.", "The moments are sizes, for each element's outermost atoms, however deep those lie. Each is within a sphere whose radius is about 0.4 of its atom's shortest bond, so a change in that bond at the face changes the value by that alone.", "The cut breaks 35.7 Sc–Mn (2.95 to 3.12 Å), 8.9 Mn–Mn (2.55 Å) and 8.9 Sc–Sc (3.18 Å) bonds per nm², for the two new faces together.", "The slab is bare and stoichiometric. A learned potential (PET-OMat) chose its cut and starting positions, from which r²SCAN relaxed it. A reconstruction may have been missed, and no other thickness was tried.", "The remaining notes are on the crystal's structure and ground state.", "A non-collinear magnetic order, of which none was calculated, may be lower.", "r²SCAN can give a metal moments that are too large, or that the real one lacks, and can choose the wrong order.", "r²SCAN's large moments on Mn made several metals' volumes over 5% too large in our tests."], "caution": "The crystal's structure or ground state is in some doubt; see the notes after the results.", "values": {"surface_energy_J_per_m2": 1.68, "work_function_eV": 3.61, "tensile_surface_stress_averaged_over_directions_N_per_m": 0.5, "outer_atoms_move_out_from_slab_middle_A": {"Mn": -0.01}, "moment_within_spheres_of_topmost_atoms_μB": {"Mn": 4.04}, "their_moment_within_spheres_in_the_crystal_μB": {"Mn": 3.37}}, "structure": {"cell": {"a": 5.269, "b": 8.969, "c": 8.498}, "sites": [["Sc", "8f", 0, 0.3296, 0.0634], ["Mn", "4a", 0, 0, 0], ["Mn", "4c", 0, 0.8122, 0.25], ["Mn", "8g", 0.2488, 0.5684, 0.25]], "relaxed_in": "r²SCAN", "starting_structure": "a calculated one from the Materials Project", "slab": {"atoms": 36, "thickness_A": 13.5, "surface_cell": {"a": 5.27, "b": 8.5, "gamma": 90.0}}}, "ground_state": {"method": "r²SCAN", "program": "dft", "energy_above_hull_meV_per_atom": 7, "magnetic_order": "ferrimagnetic"}, "notes_on_the_results": {"notes": ["The remaining notes are on the crystal's structure and ground state.", "The crystal's relaxation began in space group P6_3/mmc with 12 atoms in the primitive cell, and didn't keep that symmetry.", "The crystal lies 7 meV per atom above another structure of this formula, one built by analogy with a form of ScFe₂, in space group Fd-3m.", "Its opposed Mn moments are equal, as in an antiferromagnet, and it counts as ferrimagnetic only because no symmetry relates their sites.", "Against the structure on which the magnetic orders were first compared, the lowest one's relaxation strains the crystal by up to 3.5% and shifts atoms by up to 0.16 Å."]}, "run_times": {"this_property": ["The learned potential PET-OMat, first guess at the structure, which DFT may not use (12 atoms): 14 s on 4 vCPUs (AMD EPYC).", "The learned potential PET-OMat, screening and relaxations of candidate slabs, 3 runs (at most 96 atoms): from 62 s (1 face) to 3.9 min (13 faces) on 16 vCPUs, summing to 6.2 min.", "r²SCAN relaxation in a fixed cell, 4 runs (spin-polarised, cell with vacuum): from 2.2 min (36 atoms, 35 k-points, 6 steps) to 3.9 min (48 atoms, 35 k-points, 7 steps) on 16 vCPUs (AMD EPYC), summing to 12 min.", "r²SCAN single point, 8 runs (spin-polarised): from 62 s (12 atoms, 968 k-points) to 3.5 min (48 atoms, 77 k-points, cell with vacuum) on 16 vCPUs (AMD EPYC), summing to 16 min.", "Together these used 9.0 vCPU-hours.", "These runs were for 4 cuts of its faces together."]}}